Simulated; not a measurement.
{"material": "amorphous Al₇₃Ti₂₂La₅ oxide", "family": "optical oxide films and glasses", "design": {"base": "Al", "second": "Ti", "second_percent": 22, "third": "La", "third_percent": 5, "fourth": null, "fourth_percent": 0}, "nominal_atomic_percent": {"Al": 27.97, "La": 1.92, "O": 61.69, "Ti": 8.43}, "method": "One cell of this glass, which learned potentials quenched from the melt and DFT then relaxed. One cell's values scatter about the glass's. Springs kept the hot anions from pairing. So fast a quench leaves more disorder than a real glass has, and the composition may really crystallise or unmix. VASP then calculated the cells in r²SCAN+rVV10 at one k-point, without spin. A cell counts as relaxed if no force is over 0.15 eV/Å. A learned potential proposes how the ions follow a strain or a field, and directions in which it slides are pinned. That can leave one cell's modulus a fifth too high. The moduli are Voigt's averages, an upper bound. Neighbours are counted within 1.32 times the cation's usual distance to its three nearest anions, and their means are over the cations. The mean bond length averages each kind of bond's median. The formation energy is from the elements' crystals and molecules, whose runs had their own cutoff and k-meshes, with no correction. The electrons' responses are plain r²SCAN's. The spectrum is of independent electrons on a finer mesh, with the empty bands raised by HSE06's shift. Tauc's line is fitted where α is 30,000 to 200,000 per cm, and no gap is given where it ends well below the cells' lowest transitions. The index is at 633 nm, from ε∞ in a finite field, with that spectrum's dispersion.", "check_against_measurements": {"summary": "Against measurements on dense films and bulk glasses of oxides and oxynitrides, this method's mean error, and its root-mean-square error in a change, were: density 1% low and 5% (45 cases); Young's modulus 18% low and 21% (29 cases); index 1% high and 3% (34 cases); dielectric constant κ 3% low and 37% (76 cases); Tauc gap 13% low and 23% (31 cases, and 1 with no value). Over amorphous materials of all sorts, they were 1% high and 2% for 50 bond lengths, and 1% high and 13% for 53 coordination numbers. No formation energy or thermal conductivity was compared.", "properties": {"density": {"bar": "met", "least_change_taken_as_resolved": "12%"}, "Young's modulus": {"bar": "missed, with an error in a change of 21% (23% among films), against a bar of 11% and 64% for predicting no change", "least_change_taken_as_resolved": "26%"}, "refractive index": {"bar": "missed, with an error in a change of 4.1% among films, against a bar of 3.5% and 19% for predicting no change", "least_change_taken_as_resolved": "7%"}, "dielectric constant κ": {"bar": "missed, with an error in a change of 37% (45% among films), against a bar of 15% and 90% for predicting no change", "least_change_taken_as_resolved": "57%"}, "Tauc gap": {"bar": "missed, with an error in a change of 23%, against a bar of 9% and 39% for predicting no change", "least_change_taken_as_resolved": "26%"}, "mean bond length": {"bar": "missed, with an error in a change of 2.7% among films, against a bar of 2% and 22% for predicting no change", "least_change_taken_as_resolved": "4%"}, "mean coordination number": {"bar": "missed, with an error in a change of 13% (15% among films), against a bar of 10% and 69% for predicting no change", "least_change_taken_as_resolved": "17%"}}}, "atoms_in_the_cell": {"Al": 28, "La": 2, "O": 61, "Ti": 8}, "density_g_per_cm3": 3.391, "youngs_modulus_gpa": 123.214, "mean_coordination": 4.921, "mean_bond_length_angstrom": 1.905, "formation_energy_ev_per_atom": -3.261, "static_dielectric_constant": 11.986, "refractive_index": 1.816, "tauc_gap_ev": 4.33, "bulk_modulus_gpa": 101.758, "shear_modulus_gpa": 47.456, "electronic_dielectric_constant": 3.204, "hse06_gap_between_levels_at_gamma_ev": 4.64, "failures": [], "structure_from_the_learned_potential": {"cubic_cell_side_angstrom": 10.542, "positions_angstrom": {"Al": [[0.24, 7.752, 5.391], [9.542, 4.09, 1.828], [6.533, 0.695, 0.628], [0.762, 1.806, 0.524], [10.133, 1.353, 8.231], [1.166, 0.4, 6.424], [4.153, 5.241, 1.859], [5.674, 8.431, 4.765], [3.074, 6.194, 4.121], [1.165, 4.832, 10.168], [1.473, 5.292, 6.675], [6.045, 4.903, 4.508], [1.107, 0.35, 3.132], [4.671, 2.529, 10.462], [2.5, 2.641, 8.37], [9.609, 4.258, 7.868], [8.755, 1.075, 2.232], [7.278, 2.232, 4.726], [9.466, 0.076, 5.071], [1.918, 8.299, 7.568], [4.908, 7.695, 7.712], [3.97, 4.531, 6.849], [0.842, 9.564, 9.691], [8.405, 7.462, 4.04], [3.267, 10.361, 1.619], [0.829, 6.457, 2.434], [4.215, 5.522, 9.542], [6.621, 3.504, 1.91]], "La": [[8.682, 6.425, 10.105], [6.653, 3.103, 7.887]], "O": [[1.602, 7.89, 9.31], [7.926, 4.52, 1.269], [10.493, 4.479, 6.356], [6.183, 7.789, 6.392], [4.269, 6.051, 7.881], [1.346, 9.146, 5.676], [2.866, 5.178, 5.565], [7.438, 7.871, 0.906], [8.209, 3.387, 5.69], [2.589, 9.904, 3.241], [7.562, 5.767, 4.282], [9.894, 2.37, 1.534], [6.051, 9.852, 10.12], [10.127, 10.33, 2.39], [3.451, 1.595, 9.488], [6.407, 7.196, 8.988], [4.204, 8.392, 9.261], [2.531, 5.555, 2.51], [1.024, 6.961, 6.845], [1.566, 7.761, 1.477], [4.026, 7.741, 4.344], [4.917, 3.686, 1.351], [1.87, 1.197, 1.764], [1.143, 1.891, 7.525], [3.506, 8.398, 6.799], [10.441, 5.199, 9.05], [8.37, 1.044, 4.035], [4.775, 5.5, 3.49], [7.001, 8.394, 3.718], [6.468, 3.393, 3.68], [7.994, 10.35, 1.203], [4.642, 0.854, 0.989], [9.212, 6.707, 5.621], [1.454, 3.106, 10.096], [0.046, 0.688, 9.857], [6.282, 1.609, 5.994], [1.318, 9.916, 7.995], [3.973, 2.649, 7.062], [4.85, 0.057, 7.9], [4.258, 8.785, 1.212], [9.916, 4.402, 3.503], [1.222, 6.854, 4.161], [4.761, 3.918, 9.308], [9.724, 0.399, 6.791], [9.461, 8.887, 4.767], [4.926, 10.013, 5.056], [2.437, 9.875, 0.039], [2.64, 5.737, 10.325], [9.979, 8.659, 0.019], [0.504, 0.841, 4.686], [8.083, 5.23, 7.857], [0.169, 5.247, 1.119], [9.535, 7.305, 2.585], [7.188, 1.886, 1.818], [9.049, 2.709, 8.412], [6.283, 1.945, 9.917], [4.821, 6.327, 0.542], [8.822, 7.878, 8.096], [2.349, 4.375, 7.905], [5.599, 4.574, 6.145], [2.865, 0.545, 5.82]], "Ti": [[4.59, 0.933, 6.381], [3.125, 9.289, 5.005], [9.112, 8.897, 1.517], [9.115, 4.786, 5.01], [4.26, 10.32, 9.62], [7.81, 6.977, 7.136], [5.822, 8.052, 0.094], [2.789, 7.767, 0.236]]}}, "structure_relaxed_by_dft": {"cubic_cell_side_angstrom": 10.542, "positions_angstrom": {"Al": [[0.235, 7.748, 5.386], [9.545, 4.101, 1.818], [6.533, 0.69, 0.638], [0.776, 1.816, 0.528], [10.131, 1.349, 8.236], [1.155, 0.408, 6.426], [4.15, 5.236, 1.858], [5.668, 8.426, 4.761], [3.069, 6.193, 4.116], [1.175, 4.838, 10.171], [1.469, 5.295, 6.68], [6.042, 4.904, 4.507], [1.116, 0.354, 3.134], [4.666, 2.52, 10.469], [2.501, 2.644, 8.372], [9.602, 4.262, 7.87], [8.766, 1.082, 2.223], [7.283, 2.234, 4.72], [9.469, 0.076, 5.066], [1.9, 8.306, 7.571], [4.911, 7.69, 7.721], [3.969, 4.535, 6.852], [0.845, 9.573, 9.698], [8.397, 7.456, 4.032], [3.275, 10.347, 1.626], [0.819, 6.464, 2.434], [4.229, 5.515, 9.547], [6.622, 3.512, 1.907]], "La": [[8.705, 6.457, 10.09], [6.649, 3.08, 7.883]], "O": [[1.594, 7.895, 9.313], [7.928, 4.528, 1.264], [10.486, 4.487, 6.359], [6.17, 7.788, 6.39], [4.28, 6.046, 7.888], [1.337, 9.144, 5.691], [2.862, 5.187, 5.568], [7.449, 7.88, 0.896], [8.204, 3.392, 5.692], [2.595, 9.905, 3.253], [7.559, 5.767, 4.282], [9.906, 2.38, 1.531], [6.037, 9.843, 10.138], [10.133, 10.337, 2.39], [3.452, 1.587, 9.484], [6.412, 7.209, 8.987], [4.209, 8.387, 9.273], [2.527, 5.565, 2.499], [1.011, 6.963, 6.851], [1.54, 7.776, 1.478], [4.022, 7.738, 4.355], [4.913, 3.675, 1.356], [1.878, 1.184, 1.757], [1.139, 1.896, 7.528], [3.496, 8.394, 6.814], [10.452, 5.191, 9.046], [8.382, 1.054, 4.028], [4.767, 5.495, 3.492], [6.994, 8.392, 3.71], [6.475, 3.397, 3.677], [7.997, 10.351, 1.204], [4.645, 0.846, 1.001], [9.205, 6.706, 5.62], [1.475, 3.113, 10.103], [0.06, 0.701, 9.865], [6.28, 1.607, 5.98], [1.308, 9.925, 8.0], [3.974, 2.645, 7.061], [4.848, 0.04, 7.88], [4.244, 8.749, 1.237], [9.915, 4.411, 3.493], [1.218, 6.853, 4.158], [4.754, 3.903, 9.304], [9.722, 0.398, 6.788], [9.46, 8.885, 4.758], [4.918, 10.004, 5.059], [2.458, 9.869, 0.031], [2.651, 5.747, 10.324], [9.977, 8.681, 0.01], [0.509, 0.84, 4.688], [8.079, 5.239, 7.865], [0.17, 5.26, 1.11], [9.534, 7.296, 2.579], [7.201, 1.897, 1.806], [9.047, 2.709, 8.409], [6.269, 1.921, 9.91], [4.852, 6.297, 0.541], [8.832, 7.887, 8.069], [2.351, 4.374, 7.9], [5.599, 4.573, 6.145], [2.859, 0.527, 5.836]], "Ti": [[4.581, 0.935, 6.366], [3.116, 9.277, 5.026], [9.116, 8.903, 1.52], [9.117, 4.784, 5.011], [4.266, 10.328, 9.593], [7.805, 6.977, 7.126], [5.817, 8.038, 0.103], [2.775, 7.763, 0.25]]}}, "run_times": ["melt and quench on the learned potential PET-MAD-S 1.6 (with VASP's single points, to correct its pressure), 6 runs (99 to 102 atoms): 8,140 to 8,515 s each on 4 vCPUs (AMD EPYC).", "r²SCAN+rVV10 relaxation in VASP, 6 runs (99 to 102 atoms): 578 to 3,142 s each on 16 vCPUs (AMD EPYC).", "r²SCAN response to a field in VASP, 4 runs (99 to 102 atoms): 1,748 to 2,635 s each on 16 vCPUs (AMD EPYC).", "r²SCAN+rVV10 force constants in VASP, 4 runs (99 to 102 atoms): 700 to 1,117 s each on 16 vCPUs (AMD EPYC).", "r²SCAN+rVV10 elastic constants in VASP, 6 runs (99 to 102 atoms): 1,018 to 1,874 s each on 16 vCPUs (AMD EPYC).", "HSE06 levels in VASP, 4 runs (99 to 102 atoms): 130 to 306 s each on 16 vCPUs (AMD EPYC, Intel Xeon).", "r²SCAN optical spectrum in VASP, 4 runs (99 to 102 atoms): 701 to 846 s each on 16 vCPUs (AMD EPYC)."]}